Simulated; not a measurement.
{"material": "amorphous Sn₇₁Si₂₉ oxide", "family": "amorphous oxide semiconductors", "design": {"base": "Sn", "second": "Si", "second_percent": 29, "third": null, "third_percent": 0, "fourth": null, "fourth_percent": 0}, "nominal_atomic_percent": {"O": 66.67, "Si": 9.67, "Sn": 23.67}, "method": "One cell of this glass, which learned potentials quenched from the melt and DFT then relaxed. One cell's values scatter about the glass's. Springs kept the hot anions from pairing. So fast a quench leaves more disorder than a real glass has, and the composition may really crystallise or unmix. VASP then calculated the cells in r²SCAN+rVV10 at one k-point, without spin. A cell counts as relaxed if no force is over 0.15 eV/Å. A learned potential proposes how the ions follow a strain or a field, and directions in which it slides are pinned. That can leave one cell's modulus a fifth too high. The moduli are Voigt's averages, an upper bound. Neighbours are counted within 1.32 times the cation's usual distance to its three nearest anions, and their means are over the cations. The mean bond length averages each kind of bond's median. The formation energy is from the elements' crystals and molecules, whose runs had their own cutoff and k-meshes, with no correction. The electrons' responses are plain r²SCAN's. ε∞ is from our DFT code, by perturbation theory on a 3×3×3 mesh, with the cells as VASP had relaxed them. The ions' part of κ is VASP's, with Born charges from a finite field at one k-point. The spectrum is VASP's, of independent electrons on a 3×3×3 mesh, with the empty bands raised by HSE06's shift. Tauc's line is fitted where α is 30,000 to 200,000 per cm, and no gap is given where it ends well below the cells' lowest transitions. The index is at 633 nm, from our DFT code's ε∞, with that spectrum's dispersion.", "check_against_measurements": {"summary": "Against measurements on dense films and bulk glasses of oxides and oxynitrides, this method's mean error, and its root-mean-square error in a change, were: density 1% low and 5% (45 cases); Young's modulus 18% low and 21% (29 cases); index 1% high and 3% (34 cases); dielectric constant κ 3% low and 37% (76 cases); Tauc gap 13% low and 23% (31 cases, and 1 with no value). Over amorphous materials of all sorts, they were 1% high and 2% for 50 bond lengths, and 1% high and 13% for 53 coordination numbers. No formation energy or thermal conductivity was compared. Those cases had ε∞ from VASP's finite field at one k-point, so the index and κ with our DFT code's ε∞ haven't been compared with measurements.", "properties": {"density": {"bar": "met", "least_change_taken_as_resolved": "12%"}, "Young's modulus": {"bar": "missed, with an error in a change of 21% (23% among films), against a bar of 11% and 64% for predicting no change", "least_change_taken_as_resolved": "26%"}, "refractive index": {"bar": "missed, with an error in a change of 4.1% among films, against a bar of 3.5% and 19% for predicting no change", "least_change_taken_as_resolved": "7%"}, "dielectric constant κ": {"bar": "missed, with an error in a change of 37% (45% among films), against a bar of 15% and 90% for predicting no change", "least_change_taken_as_resolved": "57%"}, "mean bond length": {"bar": "missed, with an error in a change of 2.7% among films, against a bar of 2% and 22% for predicting no change", "least_change_taken_as_resolved": "4%"}, "mean coordination number": {"bar": "missed, with an error in a change of 13% (15% among films), against a bar of 10% and 69% for predicting no change", "least_change_taken_as_resolved": "17%"}}}, "atoms_in_the_cell": {"O": 68, "Si": 10, "Sn": 24}, "density_g_per_cm3": 5.243, "youngs_modulus_gpa": 108.484, "mean_coordination": 5.176, "mean_bond_length_angstrom": 1.967, "formation_energy_ev_per_atom": -2.044, "static_dielectric_constant": 11.68, "refractive_index": 1.925, "bulk_modulus_gpa": 88.749, "shear_modulus_gpa": 41.845, "electronic_dielectric_constant": 3.573, "hse06_gap_between_levels_at_gamma_ev": 2.734, "failures": [], "structure_from_the_learned_potential": {"cubic_cell_side_angstrom": 11.029, "positions_angstrom": {"O": [[7.099, 9.078, 9.909], [10.087, 10.032, 2.456], [6.14, 0.865, 10.003], [10.306, 0.861, 0.545], [8.432, 6.805, 9.336], [7.573, 10.414, 6.741], [3.644, 5.52, 9.158], [10.284, 1.118, 5.345], [10.482, 6.912, 5.644], [10.994, 1.765, 2.977], [8.343, 2.554, 4.181], [10.576, 5.623, 8.294], [8.773, 2.003, 7.426], [3.103, 4.795, 1.042], [5.309, 3.019, 8.181], [7.808, 8.076, 3.476], [8.56, 1.963, 10.018], [3.398, 9.417, 3.766], [5.117, 0.829, 3.619], [0.676, 8.879, 3.981], [2.219, 1.093, 7.713], [3.487, 9.251, 6.471], [10.866, 2.545, 8.834], [3.37, 2.431, 10.33], [4.035, 2.488, 5.872], [7.291, 4.806, 7.155], [10.702, 4.399, 2.681], [6.022, 3.457, 3.601], [1.8, 9.673, 8.623], [7.674, 0.099, 3.982], [1.726, 9.097, 0.187], [6.574, 2.215, 5.975], [7.278, 7.085, 0.649], [3.622, 4.726, 4.032], [5.681, 8.926, 4.97], [10.0, 5.523, 0.571], [2.033, 0.7, 4.74], [3.76, 7.168, 4.891], [10.301, 8.584, 0.236], [5.808, 4.478, 10.228], [5.498, 2.552, 1.312], [9.987, 0.022, 8.829], [5.816, 6.822, 9.439], [1.91, 7.186, 7.477], [1.155, 6.111, 10.276], [6.111, 5.877, 4.482], [6.438, 9.582, 1.66], [7.847, 0.836, 1.418], [0.544, 9.224, 6.401], [4.581, 5.224, 6.484], [2.08, 3.666, 7.84], [1.108, 6.82, 2.119], [9.439, 9.357, 5.001], [3.985, 10.413, 1.051], [8.86, 3.164, 1.253], [8.215, 5.228, 2.698], [3.993, 7.807, 0.462], [5.298, 5.597, 1.792], [1.513, 0.611, 10.515], [0.902, 3.6, 5.346], [9.147, 4.551, 5.417], [0.899, 3.296, 0.262], [10.841, 8.36, 8.781], [1.477, 10.737, 2.268], [7.78, 7.319, 6.69], [5.068, 0.528, 7.427], [2.854, 2.093, 2.303], [4.135, 9.73, 9.731]], "Si": [[4.099, 8.75, 5.05], [5.206, 2.023, 6.868], [4.474, 5.745, 4.963], [7.173, 7.483, 10.114], [10.737, 8.42, 5.253], [3.344, 9.228, 0.103], [9.344, 4.618, 1.763], [9.563, 1.603, 8.753], [1.072, 8.519, 7.731], [8.94, 1.716, 0.527]], "Sn": [[5.543, 5.111, 8.21], [0.571, 8.674, 1.902], [5.285, 2.562, 10.285], [9.155, 5.953, 6.892], [1.092, 1.576, 1.296], [4.481, 5.956, 10.975], [7.519, 8.855, 5.566], [0.168, 10.127, 10.049], [1.107, 5.145, 1.092], [7.167, 4.09, 5.168], [3.412, 0.191, 3.026], [10.266, 6.84, 10.024], [10.33, 3.148, 4.339], [8.145, 9.857, 2.519], [1.733, 5.5, 8.405], [0.247, 11.019, 4.001], [2.119, 2.286, 6.068], [3.497, 10.529, 7.923], [1.702, 2.301, 9.343], [6.818, 6.609, 2.548], [5.897, 10.252, 10.928], [4.27, 3.757, 2.441], [8.297, 0.934, 5.844], [6.716, 1.697, 2.931]]}}, "structure_relaxed_by_dft": {"cubic_cell_side_angstrom": 11.013, "positions_angstrom": {"O": [[7.112, 9.078, 9.924], [10.074, 10.022, 2.46], [6.142, 0.855, 9.977], [10.287, 0.854, 0.533], [8.424, 6.793, 9.326], [7.57, 10.394, 6.747], [3.637, 5.511, 9.15], [10.268, 1.111, 5.345], [10.461, 6.9, 5.655], [10.987, 1.757, 2.979], [8.334, 2.554, 4.154], [10.568, 5.613, 8.284], [8.761, 2.018, 7.399], [3.095, 4.789, 1.043], [5.309, 3.017, 8.162], [7.792, 8.057, 3.488], [8.535, 1.979, 9.991], [3.402, 9.395, 3.734], [5.128, 0.81, 3.602], [0.68, 8.849, 3.98], [2.223, 1.096, 7.707], [3.443, 9.256, 6.447], [10.854, 2.541, 8.824], [3.388, 2.415, 10.299], [4.034, 2.493, 5.853], [7.28, 4.794, 7.143], [10.686, 4.382, 2.668], [6.008, 3.448, 3.596], [1.794, 9.674, 8.616], [7.665, 0.102, 3.971], [1.73, 9.079, 0.186], [6.572, 2.211, 5.958], [7.276, 7.059, 0.653], [3.603, 4.705, 4.033], [5.664, 8.905, 4.995], [9.979, 5.504, 0.558], [2.036, 0.696, 4.736], [3.728, 7.156, 4.878], [10.281, 8.583, 0.247], [5.818, 4.479, 10.218], [5.504, 2.551, 1.301], [9.966, 0.027, 8.81], [5.808, 6.831, 9.414], [1.903, 7.184, 7.459], [1.16, 6.102, 10.27], [6.09, 5.866, 4.474], [6.424, 9.544, 1.671], [7.823, 0.817, 1.398], [0.523, 9.231, 6.397], [4.561, 5.233, 6.489], [2.07, 3.667, 7.828], [1.078, 6.817, 2.106], [9.418, 9.341, 4.986], [3.983, 10.411, 1.047], [8.834, 3.147, 1.262], [8.198, 5.227, 2.698], [4.005, 7.8, 0.471], [5.286, 5.587, 1.792], [1.521, 0.607, 10.504], [0.909, 3.597, 5.325], [9.137, 4.55, 5.398], [0.91, 3.288, 0.257], [10.824, 8.352, 8.775], [1.479, 10.714, 2.263], [7.77, 7.307, 6.699], [5.061, 0.519, 7.401], [2.854, 2.096, 2.305], [4.14, 9.713, 9.711]], "Si": [[4.075, 8.735, 5.039], [5.204, 2.018, 6.85], [4.45, 5.737, 4.959], [7.167, 7.476, 10.102], [10.718, 8.406, 5.249], [3.347, 9.218, 0.102], [9.321, 4.609, 1.755], [9.543, 1.61, 8.73], [1.068, 8.521, 7.72], [8.915, 1.707, 0.514]], "Sn": [[5.542, 5.11, 8.202], [0.586, 8.681, 1.902], [5.304, 2.561, 10.259], [9.142, 5.934, 6.893], [1.09, 1.571, 1.298], [4.478, 5.95, 10.962], [7.507, 8.838, 5.569], [0.165, 10.122, 10.036], [1.102, 5.132, 1.097], [7.153, 4.088, 5.154], [3.411, 0.195, 3.019], [10.255, 6.836, 10.018], [10.313, 3.142, 4.331], [8.135, 9.832, 2.522], [1.733, 5.502, 8.393], [0.249, 10.994, 4.011], [2.121, 2.284, 6.06], [3.495, 10.514, 7.915], [1.704, 2.305, 9.339], [6.797, 6.603, 2.55], [5.891, 10.243, 10.931], [4.265, 3.752, 2.437], [8.281, 0.927, 5.834], [6.713, 1.699, 2.913]]}}, "run_times": ["melt and quench on the learned potential PET-MAD-S 1.6 (102 atoms): 3,179 s on 16 vCPUs (AMD EPYC).", "r²SCAN response to a field in our DFT code, 4 runs (99 to 102 atoms): 28 to 30 s each on one H100."]}